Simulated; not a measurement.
{"series": "Ions by the loss of X from GaMeX, in the gas", "what_changes": "the ligand X", "about": "These values are gathered from the members' own records, and the series may have further members that aren't given here. A pair of members is compared in the methods that have both. The methods disagree on it if two put it in opposite orders, each by more than any stated margin, and it's otherwise too close to tell if one is within that margin. Signs are counted likewise. A percentage is null where the mean size is within the margin. Agreement between methods doesn't show that they're right.", "quantities": [{"quantity": "the threshold at 0 K of dissociative attachment, with the electron on what is lost, in eV", "methods_and_checks": ["A threshold is the least energy that an electron has to bring for the parts at rest, with no barrier or resonance calculated, and a negative one means that the step gives out energy. Single points in PySCF, in a triple-zeta basis with diffuse functions (quadruple zeta for CCSD(T)), on ωB97X-D3(BJ) structures, with a shared spin–orbit shift and, unless the value is vertical, zero-point energy. A member may never have been made. Each ion has the lowest form that any start reached. Other isomers weren't searched for, and may lie lower. Thresholds of attachment aren't checked against measurements."], "members": [{"member": "e⁻ + GaCpMe → GaMe + Cp⁻ (X = Cp)", "ωB97M-V": -0.61, "PBE0-D3(BJ)": -0.43, "r²SCAN-D4": -0.33, "B2GP-PLYP-D3(BJ)": -0.51, "CCSD(T)": -0.57}, {"member": "e⁻ + Ga(MeCp)Me → GaMe + MeCp⁻ (X = MeCp, methylcyclopentadienyl)", "ωB97M-V": -0.49, "PBE0-D3(BJ)": -0.32, "r²SCAN-D4": -0.23, "B2GP-PLYP-D3(BJ)": -0.38, "CCSD(T)": -0.45}, {"member": "e⁻ + Ga(EtCp)Me → GaMe + EtCp⁻ (X = EtCp, ethylcyclopentadienyl)", "ωB97M-V": -0.54, "PBE0-D3(BJ)": -0.37, "r²SCAN-D4": -0.29, "B2GP-PLYP-D3(BJ)": -0.43}, {"member": "e⁻ + Ga(C5Me5)Me → GaMe + C5Me5⁻ (X = C5Me5, pentamethylcyclopentadienyl)", "ωB97M-V": -0.24, "PBE0-D3(BJ)": -0.09, "r²SCAN-D4": -0.01, "B2GP-PLYP-D3(BJ)": -0.08}, {"member": "e⁻ + Ga(allyl)Me → GaMe + allyl⁻ (X = allyl, allyl)", "ωB97M-V": 0.24, "PBE0-D3(BJ)": 0.42, "r²SCAN-D4": 0.46, "B2GP-PLYP-D3(BJ)": 0.37, "CCSD(T)": 0.31}, {"member": "e⁻ + GaHMe → GaMe + H⁻ (X = H)", "ωB97M-V": 0.79, "PBE0-D3(BJ)": 1.02, "r²SCAN-D4": 1.07, "B2GP-PLYP-D3(BJ)": 1.03, "CCSD(T)": 0.83}, {"member": "e⁻ + GaMe2 → GaMe + CH3⁻ (X = Me)", "ωB97M-V": 1.31, "PBE0-D3(BJ)": 1.52, "r²SCAN-D4": 1.55, "B2GP-PLYP-D3(BJ)": 1.43, "CCSD(T)": 1.3}, {"member": "e⁻ + GaMeEt → GaMe + C2H5⁻ (X = Et)", "ωB97M-V": 1.4, "PBE0-D3(BJ)": 1.62, "r²SCAN-D4": 1.64, "B2GP-PLYP-D3(BJ)": 1.54, "CCSD(T)": 1.41}, {"member": "e⁻ + GaMe(nPr) → GaMe + nPr⁻ (X = nPr, propyl)", "ωB97M-V": 1.25, "PBE0-D3(BJ)": 1.43, "r²SCAN-D4": 1.44, "B2GP-PLYP-D3(BJ)": 1.36, "CCSD(T)": 1.24}, {"member": "e⁻ + GaMe(iPr) → GaMe + iPr⁻ (X = iPr, isopropyl)", "ωB97M-V": 1.26, "PBE0-D3(BJ)": 1.43, "r²SCAN-D4": 1.43, "B2GP-PLYP-D3(BJ)": 1.38, "CCSD(T)": 1.26}, {"member": "e⁻ + GaMe(nBu) → GaMe + nBu⁻ (X = nBu, butyl)", "ωB97M-V": 1.22, "PBE0-D3(BJ)": 1.43, "r²SCAN-D4": 1.44, "B2GP-PLYP-D3(BJ)": 1.36, "CCSD(T)": 1.22}, {"member": "e⁻ + GaMe(iBu) → GaMe + iBu⁻ (X = iBu, isobutyl)", "ωB97M-V": 1.17, "PBE0-D3(BJ)": 1.39, "r²SCAN-D4": 1.38, "B2GP-PLYP-D3(BJ)": 1.31, "CCSD(T)": 1.17}, {"member": "e⁻ + GaMe(tBu) → GaMe + tBu⁻ (X = tBu, tert-butyl)", "ωB97M-V": 1.04, "PBE0-D3(BJ)": 1.17, "r²SCAN-D4": 1.16, "B2GP-PLYP-D3(BJ)": 1.14, "CCSD(T)": 1.01}, {"member": "e⁻ + GaMe(CF3) → GaMe + CF3⁻ (X = CF3, trifluoromethyl)", "ωB97M-V": -0.39, "PBE0-D3(BJ)": -0.1, "r²SCAN-D4": -0.05, "B2GP-PLYP-D3(BJ)": -0.25, "CCSD(T)": -0.36}, {"member": "e⁻ + GaMe(vinyl) → GaMe + C2H3⁻ (X = vinyl, vinyl)", "ωB97M-V": 1.01, "PBE0-D3(BJ)": 1.26, "r²SCAN-D4": 1.3, "B2GP-PLYP-D3(BJ)": 1.2, "CCSD(T)": 1.07}, {"member": "e⁻ + GaMePh → GaMe + Ph⁻ (X = Ph)", "ωB97M-V": 0.7, "PBE0-D3(BJ)": 0.96, "r²SCAN-D4": 1.0, "B2GP-PLYP-D3(BJ)": 0.91, "CCSD(T)": 0.77}, {"member": "e⁻ + GaMe(SiMe3) → GaMe + SiMe3⁻ (X = SiMe3, trimethylsilyl)", "ωB97M-V": 0.3, "PBE0-D3(BJ)": 0.57, "r²SCAN-D4": 0.62, "B2GP-PLYP-D3(BJ)": 0.5, "CCSD(T)": 0.3}, {"member": "e⁻ + GaMeF → GaMe + F⁻ (X = F)", "ωB97M-V": 0.64, "PBE0-D3(BJ)": 0.79, "r²SCAN-D4": 0.96, "B2GP-PLYP-D3(BJ)": 0.7, "CCSD(T)": 0.66}, {"member": "e⁻ + GaMeCl → GaMe + Cl⁻ (X = Cl)", "ωB97M-V": -0.7, "PBE0-D3(BJ)": -0.5, "r²SCAN-D4": -0.4, "B2GP-PLYP-D3(BJ)": -0.58, "CCSD(T)": -0.67}, {"member": "e⁻ + GaMeBr → GaMe + Br⁻ (X = Br)", "ωB97M-V": -0.98, "PBE0-D3(BJ)": -0.77, "r²SCAN-D4": -0.68, "B2GP-PLYP-D3(BJ)": -0.84, "CCSD(T)": -0.98}, {"member": "e⁻ + GaMeI → GaMe + I⁻ (X = I)", "ωB97M-V": -1.34, "PBE0-D3(BJ)": -1.1, "r²SCAN-D4": -1.03, "B2GP-PLYP-D3(BJ)": -1.14, "CCSD(T)": -1.33}, {"member": "e⁻ + GaMe(NCO) → GaMe + NCO⁻ (X = NCO, isocyanato)", "ωB97M-V": -0.68, "PBE0-D3(BJ)": -0.45, "r²SCAN-D4": -0.33, "B2GP-PLYP-D3(BJ)": -0.56, "CCSD(T)": -0.71}, {"member": "e⁻ + GaMe(NH2) → GaMe + NH2⁻ (X = NH2, amido)", "ωB97M-V": 1.38, "PBE0-D3(BJ)": 1.58, "r²SCAN-D4": 1.65, "B2GP-PLYP-D3(BJ)": 1.49, "CCSD(T)": 1.38}, {"member": "e⁻ + GaMe(NHMe) → GaMe + NHMe⁻ (X = NHMe, methylamido)", "ωB97M-V": 1.35, "PBE0-D3(BJ)": 1.53, "r²SCAN-D4": 1.6, "B2GP-PLYP-D3(BJ)": 1.51, "CCSD(T)": 1.4}, {"member": "e⁻ + GaMe(NHtBu) → GaMe + NHtBu⁻ (X = NHtBu, tert-butylamido)", "ωB97M-V": 1.06, "PBE0-D3(BJ)": 1.26, "r²SCAN-D4": 1.28, "B2GP-PLYP-D3(BJ)": 1.22, "CCSD(T)": 1.1}, {"member": "e⁻ + GaMe(NMe2) → GaMe + NMe2⁻ (X = NMe2, dimethylamido)", "ωB97M-V": 0.99, "PBE0-D3(BJ)": 1.14, "r²SCAN-D4": 1.18, "B2GP-PLYP-D3(BJ)": 1.17, "CCSD(T)": 1.11}, {"member": "e⁻ + GaMe(NEt2) → GaMe + NEt2⁻ (X = NEt2, diethylamido)", "ωB97M-V": 0.76, "PBE0-D3(BJ)": 0.92, "r²SCAN-D4": 0.94, "B2GP-PLYP-D3(BJ)": 0.94, "CCSD(T)": 0.86}, {"member": "e⁻ + GaMe(NiPr2) → GaMe + NiPr2⁻ (X = NiPr2, diisopropylamido)", "ωB97M-V": 0.67, "PBE0-D3(BJ)": 0.84, "r²SCAN-D4": 0.85, "B2GP-PLYP-D3(BJ)": 0.86}, {"member": "e⁻ + GaMe(OH) → GaMe + OH⁻ (X = OH, hydroxo)", "ωB97M-V": 1.13, "PBE0-D3(BJ)": 1.31, "r²SCAN-D4": 1.44, "B2GP-PLYP-D3(BJ)": 1.2, "CCSD(T)": 1.12}, {"member": "e⁻ + GaMe(OMe) → GaMe + OCH3⁻ (X = OMe, methoxo)", "ωB97M-V": 0.73, "PBE0-D3(BJ)": 0.86, "r²SCAN-D4": 0.97, "B2GP-PLYP-D3(BJ)": 0.88, "CCSD(T)": 0.8}, {"member": "e⁻ + GaMe(OEt) → GaMe + OEt⁻ (X = OEt, ethoxo)", "ωB97M-V": 0.62, "PBE0-D3(BJ)": 0.75, "r²SCAN-D4": 0.84, "B2GP-PLYP-D3(BJ)": 0.76, "CCSD(T)": 0.69}, {"member": "e⁻ + GaMe(OiPr) → GaMe + OiPr⁻ (X = OiPr, isopropoxo)", "ωB97M-V": 0.54, "PBE0-D3(BJ)": 0.68, "r²SCAN-D4": 0.77, "B2GP-PLYP-D3(BJ)": 0.69, "CCSD(T)": 0.6}, {"member": "e⁻ + GaMe(OtBu) → GaMe + OtBu⁻ (X = OtBu, tert-butoxo)", "ωB97M-V": 0.53, "PBE0-D3(BJ)": 0.68, "r²SCAN-D4": 0.76, "B2GP-PLYP-D3(BJ)": 0.69, "CCSD(T)": 0.58}, {"member": "e⁻ + GaMe(OSiH3) → GaMe + SiH3O⁻ (X = OSiH3, siloxo)", "ωB97M-V": -0.11, "PBE0-D3(BJ)": 0.04, "r²SCAN-D4": 0.12, "B2GP-PLYP-D3(BJ)": 0.07, "CCSD(T)": -0.06}, {"member": "e⁻ + GaMe(OSiMe3) → GaMe + OSiMe3⁻ (X = OSiMe3, trimethylsiloxo)", "ωB97M-V": 0.11, "PBE0-D3(BJ)": 0.3, "r²SCAN-D4": 0.38, "B2GP-PLYP-D3(BJ)": 0.28, "CCSD(T)": 0.13}, {"member": "e⁻ + GaMe(SH) → GaMe + SH⁻ (X = SH, sulfanyl)", "ωB97M-V": -0.29, "PBE0-D3(BJ)": -0.05, "r²SCAN-D4": 0.03, "B2GP-PLYP-D3(BJ)": -0.13, "CCSD(T)": -0.27}, {"member": "e⁻ + GaMe(SMe) → GaMe + SMe⁻ (X = SMe, methanethiolato)", "ωB97M-V": -0.06, "PBE0-D3(BJ)": 0.2, "r²SCAN-D4": 0.29, "B2GP-PLYP-D3(BJ)": 0.12, "CCSD(T)": -0.02}, {"member": "e⁻ + GaMe(O2CH) → GaMe + O2CH⁻ (X = O2CH, formato)", "ωB97M-V": -0.36, "PBE0-D3(BJ)": -0.25, "r²SCAN-D4": -0.08, "B2GP-PLYP-D3(BJ)": -0.28, "CCSD(T)": -0.31}, {"member": "e⁻ + GaMe(OAc) → GaMe + OAc⁻ (X = OAc, acetato)", "ωB97M-V": -0.13, "PBE0-D3(BJ)": -0.01, "r²SCAN-D4": 0.16, "B2GP-PLYP-D3(BJ)": -0.04, "CCSD(T)": -0.1}, {"member": "e⁻ + GaMe(hfac) → GaMe + hfac⁻ (X = hfac, hexafluoroacetylacetonato)", "ωB97M-V": -0.76, "PBE0-D3(BJ)": -0.58, "r²SCAN-D4": -0.51, "B2GP-PLYP-D3(BJ)": -0.65}, {"member": "e⁻ + GaMe(Me-amd) → GaMe + Me-amd⁻ (X = Me-amd, N,N'-dimethylacetamidinato)", "ωB97M-V": 0.5, "PBE0-D3(BJ)": 0.71, "r²SCAN-D4": 0.78, "B2GP-PLYP-D3(BJ)": 0.68, "CCSD(T)": 0.58}, {"member": "e⁻ + GaMe(dmae) → GaMe + dmae⁻ (X = dmae, 2-dimethylaminoethoxo)", "ωB97M-V": 1.02, "PBE0-D3(BJ)": 1.13, "r²SCAN-D4": 1.24, "B2GP-PLYP-D3(BJ)": 1.21}], "agreement": {"margin": 0.05, "all methods": {"on_each_member's_sign": {"agree": 36, "disagree": 3, "too_close_to_tell": 3}, "on_each_pair's_order": {"agree": 797, "disagree": 4, "too_close_to_tell": 60}}, "PBE0-D3(BJ) against ωB97M-V": {"on_each_member's_sign": {"agree": 38, "disagree": 1, "too_close_to_tell": 3}, "on_each_pair's_order": {"agree": 815, "disagree": 0, "too_close_to_tell": 46}, "mean_difference": 0.188, "mean_absolute_difference_as_percent_of_the_mean_size": 25.1, "mean_absolute_difference_in_changes_between_members_as_percent_of_their_mean_size": 5.9}, "r²SCAN-D4 against ωB97M-V": {"on_each_member's_sign": {"agree": 36, "disagree": 3, "too_close_to_tell": 3}, "on_each_pair's_order": {"agree": 814, "disagree": 1, "too_close_to_tell": 46}, "mean_difference": 0.256, "mean_absolute_difference_as_percent_of_the_mean_size": 34.2, "mean_absolute_difference_in_changes_between_members_as_percent_of_their_mean_size": 6.8}, "B2GP-PLYP-D3(BJ) against ωB97M-V": {"on_each_member's_sign": {"agree": 39, "disagree": 2, "too_close_to_tell": 1}, "on_each_pair's_order": {"agree": 813, "disagree": 0, "too_close_to_tell": 48}, "mean_difference": 0.145, "mean_absolute_difference_as_percent_of_the_mean_size": 19.4, "mean_absolute_difference_in_changes_between_members_as_percent_of_their_mean_size": 5.3}, "CCSD(T) against ωB97M-V": {"on_each_member's_sign": {"agree": 36, "disagree": 0, "too_close_to_tell": 1}, "on_each_pair's_order": {"agree": 633, "disagree": 0, "too_close_to_tell": 33}, "mean_difference": 0.0319, "mean_absolute_difference_as_percent_of_the_mean_size": 4.8, "mean_absolute_difference_in_changes_between_members_as_percent_of_their_mean_size": 4.6}}}, {"quantity": "the threshold at 0 K of dissociative ionisation, in eV", "methods_and_checks": ["A threshold is the least energy that an electron has to bring for the parts at rest, with no barrier or resonance calculated, and a negative one means that the step gives out energy. Single points in PySCF, in a triple-zeta basis with diffuse functions (quadruple zeta for CCSD(T)), on ωB97X-D3(BJ) structures, with a shared spin–orbit shift and, unless the value is vertical, zero-point energy. A member may never have been made. Each ion has the lowest form that any start reached. Other isomers weren't searched for, and may lie lower. The check that follows covers only the members that are marked as within it. On 16 measured thresholds of dissociative ionisation (of halomethanes, three hydrides and three carbonyls), ωB97M-V is off by a mean of 0.25 eV (2.1%), which passes the limit of 3% that was set beforehand, as do its trends."], "members": [{"member": "e⁻ + GaCpMe → GaMe⁺ + Cp + 2 e⁻ (X = Cp)", "ωB97M-V": 8.99, "PBE0-D3(BJ)": 9.02, "r²SCAN-D4": 9.08, "B2GP-PLYP-D3(BJ)": 9.09, "CCSD(T)": 9.13}, {"member": "e⁻ + Ga(MeCp)Me → GaMe⁺ + MeCp + 2 e⁻ (X = MeCp, methylcyclopentadienyl)", "ωB97M-V": 8.92, "PBE0-D3(BJ)": 8.94, "r²SCAN-D4": 8.99, "B2GP-PLYP-D3(BJ)": 9.03, "CCSD(T)": 9.09}, {"member": "e⁻ + Ga(EtCp)Me → GaMe⁺ + EtCp + 2 e⁻ (X = EtCp, ethylcyclopentadienyl)", "ωB97M-V": 8.94, "PBE0-D3(BJ)": 8.96, "r²SCAN-D4": 9.01, "B2GP-PLYP-D3(BJ)": 9.07}, {"member": "e⁻ + Ga(C5Me5)Me → GaMe⁺ + C5Me5 + 2 e⁻ (X = C5Me5, pentamethylcyclopentadienyl)", "ωB97M-V": 8.83, "PBE0-D3(BJ)": 8.82, "r²SCAN-D4": 8.87, "B2GP-PLYP-D3(BJ)": 8.99}, {"member": "e⁻ + Ga(allyl)Me → GaMe⁺ + allyl + 2 e⁻ (X = allyl, allyl)", "ωB97M-V": 8.55, "PBE0-D3(BJ)": 8.54, "r²SCAN-D4": 8.52, "B2GP-PLYP-D3(BJ)": 8.6, "CCSD(T)": 8.67}, {"member": "e⁻ + GaHMe → GaMe⁺ + H + 2 e⁻ (X = H)", "ωB97M-V": 9.37, "PBE0-D3(BJ)": 9.32, "r²SCAN-D4": 9.48, "B2GP-PLYP-D3(BJ)": 9.3, "CCSD(T)": 9.44}, {"member": "e⁻ + GaMe2 → GaMe⁺ + CH3 + 2 e⁻ (X = Me)", "ωB97M-V": 9.18, "PBE0-D3(BJ)": 9.17, "r²SCAN-D4": 9.15, "B2GP-PLYP-D3(BJ)": 9.14, "CCSD(T)": 9.24}, {"member": "e⁻ + GaMeEt → GaMe⁺ + C2H5 + 2 e⁻ (X = Et)", "ωB97M-V": 8.97, "PBE0-D3(BJ)": 8.95, "r²SCAN-D4": 8.92, "B2GP-PLYP-D3(BJ)": 8.96, "CCSD(T)": 9.07}, {"member": "e⁻ + GaMe(nPr) → GaMe⁺ + nPr + 2 e⁻ (X = nPr, propyl)", "ωB97M-V": 8.99, "PBE0-D3(BJ)": 8.97, "r²SCAN-D4": 8.95, "B2GP-PLYP-D3(BJ)": 8.99, "CCSD(T)": 9.11}, {"member": "e⁻ + GaMe(iPr) → GaMe⁺ + iPr + 2 e⁻ (X = iPr, isopropyl)", "ωB97M-V": 8.78, "PBE0-D3(BJ)": 8.74, "r²SCAN-D4": 8.73, "B2GP-PLYP-D3(BJ)": 8.8, "CCSD(T)": 8.92}, {"member": "e⁻ + GaMe(nBu) → GaMe⁺ + nBu + 2 e⁻ (X = nBu, butyl)", "ωB97M-V": 9.01, "PBE0-D3(BJ)": 8.99, "r²SCAN-D4": 8.98, "B2GP-PLYP-D3(BJ)": 9.01, "CCSD(T)": 9.12}, {"member": "e⁻ + GaMe(iBu) → GaMe⁺ + iBu + 2 e⁻ (X = iBu, isobutyl)", "ωB97M-V": 9.05, "PBE0-D3(BJ)": 9.04, "r²SCAN-D4": 9.01, "B2GP-PLYP-D3(BJ)": 9.06, "CCSD(T)": 9.16}, {"member": "e⁻ + GaMe(tBu) → GaMe⁺ + tBu + 2 e⁻ (X = tBu, tert-butyl)", "ωB97M-V": 8.71, "PBE0-D3(BJ)": 8.65, "r²SCAN-D4": 8.65, "B2GP-PLYP-D3(BJ)": 8.76, "CCSD(T)": 8.88}, {"member": "e⁻ + GaMe(CF3) → GaMe⁺ + CF3 + 2 e⁻ (X = CF3, trifluoromethyl)", "ωB97M-V": 9.26, "PBE0-D3(BJ)": 9.12, "r²SCAN-D4": 9.18, "B2GP-PLYP-D3(BJ)": 9.17, "CCSD(T)": 9.29}, {"member": "e⁻ + GaMe(vinyl) → GaMe⁺ + C2H3 + 2 e⁻ (X = vinyl, vinyl)", "ωB97M-V": 9.53, "PBE0-D3(BJ)": 9.5, "r²SCAN-D4": 9.48, "B2GP-PLYP-D3(BJ)": 9.56, "CCSD(T)": 9.62}, {"member": "e⁻ + GaMePh → GaMe⁺ + Ph + 2 e⁻ (X = Ph)", "ωB97M-V": 9.63, "PBE0-D3(BJ)": 9.6, "r²SCAN-D4": 9.58, "B2GP-PLYP-D3(BJ)": 9.73, "CCSD(T)": 9.77}, {"member": "e⁻ + GaMe(SiMe3) → GaMe⁺ + SiMe3 + 2 e⁻ (X = SiMe3, trimethylsilyl)", "ωB97M-V": 9.04, "PBE0-D3(BJ)": 9.01, "r²SCAN-D4": 9.02, "B2GP-PLYP-D3(BJ)": 9.03, "CCSD(T)": 9.1}, {"member": "e⁻ + GaMeF → GaMe⁺ + F + 2 e⁻ (X = F)", "ωB97M-V": 11.79, "PBE0-D3(BJ)": 11.73, "r²SCAN-D4": 11.97, "B2GP-PLYP-D3(BJ)": 11.81, "CCSD(T)": 11.89}, {"member": "e⁻ + GaMeCl → GaMe⁺ + Cl + 2 e⁻ (X = Cl)", "ωB97M-V": 10.7, "PBE0-D3(BJ)": 10.74, "r²SCAN-D4": 10.89, "B2GP-PLYP-D3(BJ)": 10.69, "CCSD(T)": 10.74}, {"member": "e⁻ + GaMeBr → GaMe⁺ + Br + 2 e⁻ (X = Br)", "ωB97M-V": 10.06, "PBE0-D3(BJ)": 10.21, "r²SCAN-D4": 10.37, "B2GP-PLYP-D3(BJ)": 10.15, "CCSD(T)": 10.17}, {"member": "e⁻ + GaMeI → GaMe⁺ + I + 2 e⁻ (X = I)", "ωB97M-V": 9.4, "PBE0-D3(BJ)": 9.58, "r²SCAN-D4": 9.69, "B2GP-PLYP-D3(BJ)": 9.54, "CCSD(T)": 9.5}, {"member": "e⁻ + GaMe(NCO) → GaMe⁺ + NCO + 2 e⁻ (X = NCO, isocyanato)", "ωB97M-V": 10.62, "PBE0-D3(BJ)": 10.68, "r²SCAN-D4": 10.74, "B2GP-PLYP-D3(BJ)": 10.8, "CCSD(T)": 10.76}, {"member": "e⁻ + GaMe(NH2) → GaMe⁺ + NH2 + 2 e⁻ (X = NH2, amido)", "ωB97M-V": 9.87, "PBE0-D3(BJ)": 9.84, "r²SCAN-D4": 9.9, "B2GP-PLYP-D3(BJ)": 9.89, "CCSD(T)": 9.99}, {"member": "e⁻ + GaMe(NHMe) → GaMe⁺ + NHMe + 2 e⁻ (X = NHMe, methylamido)", "ωB97M-V": 9.55, "PBE0-D3(BJ)": 9.52, "r²SCAN-D4": 9.57, "B2GP-PLYP-D3(BJ)": 9.63, "CCSD(T)": 9.73}, {"member": "e⁻ + GaMe(NHtBu) → GaMe⁺ + NHtBu + 2 e⁻ (X = NHtBu, tert-butylamido)", "ωB97M-V": 9.61, "PBE0-D3(BJ)": 9.58, "r²SCAN-D4": 9.64, "B2GP-PLYP-D3(BJ)": 9.71, "CCSD(T)": 9.8}, {"member": "e⁻ + GaMe(NMe2) → GaMe⁺ + NMe2 + 2 e⁻ (X = NMe2, dimethylamido)", "ωB97M-V": 9.28, "PBE0-D3(BJ)": 9.26, "r²SCAN-D4": 9.31, "B2GP-PLYP-D3(BJ)": 9.39, "CCSD(T)": 9.5}, {"member": "e⁻ + GaMe(NEt2) → GaMe⁺ + NEt2 + 2 e⁻ (X = NEt2, diethylamido)", "ωB97M-V": 9.24, "PBE0-D3(BJ)": 9.22, "r²SCAN-D4": 9.27, "B2GP-PLYP-D3(BJ)": 9.37, "CCSD(T)": 9.48}, {"member": "e⁻ + GaMe(NiPr2) → GaMe⁺ + NiPr2 + 2 e⁻ (X = NiPr2, diisopropylamido)", "ωB97M-V": 9.23, "PBE0-D3(BJ)": 9.19, "r²SCAN-D4": 9.22, "B2GP-PLYP-D3(BJ)": 9.36}, {"member": "e⁻ + GaMe(OH) → GaMe⁺ + OH + 2 e⁻ (X = OH, hydroxo)", "ωB97M-V": 10.65, "PBE0-D3(BJ)": 10.61, "r²SCAN-D4": 10.77, "B2GP-PLYP-D3(BJ)": 10.7, "CCSD(T)": 10.79}, {"member": "e⁻ + GaMe(OMe) → GaMe⁺ + OCH3 + 2 e⁻ (X = OMe, methoxo)", "ωB97M-V": 10.01, "PBE0-D3(BJ)": 9.95, "r²SCAN-D4": 10.08, "B2GP-PLYP-D3(BJ)": 10.14, "CCSD(T)": 10.23}, {"member": "e⁻ + GaMe(OEt) → GaMe⁺ + OEt + 2 e⁻ (X = OEt, ethoxo)", "note": "OEt keeps 1 imaginary mode, of up to 64i cm⁻¹, which pushing the atoms that way didn't remove.", "ωB97M-V": 9.98, "PBE0-D3(BJ)": 9.92, "r²SCAN-D4": 10.06, "B2GP-PLYP-D3(BJ)": 10.13, "CCSD(T)": 10.23}, {"member": "e⁻ + GaMe(OiPr) → GaMe⁺ + OiPr + 2 e⁻ (X = OiPr, isopropoxo)", "ωB97M-V": 10.09, "PBE0-D3(BJ)": 10.03, "r²SCAN-D4": 10.16, "B2GP-PLYP-D3(BJ)": 10.22, "CCSD(T)": 10.31}, {"member": "e⁻ + GaMe(OtBu) → GaMe⁺ + OtBu + 2 e⁻ (X = OtBu, tert-butoxo)", "ωB97M-V": 10.13, "PBE0-D3(BJ)": 10.06, "r²SCAN-D4": 10.19, "B2GP-PLYP-D3(BJ)": 10.28, "CCSD(T)": 10.35}, {"member": "e⁻ + GaMe(OSiH3) → GaMe⁺ + SiH3O + 2 e⁻ (X = OSiH3, siloxo)", "ωB97M-V": 10.87, "PBE0-D3(BJ)": 10.81, "r²SCAN-D4": 10.93, "B2GP-PLYP-D3(BJ)": 11.03, "CCSD(T)": 11.09}, {"member": "e⁻ + GaMe(OSiMe3) → GaMe⁺ + OSiMe3 + 2 e⁻ (X = OSiMe3, trimethylsiloxo)", "ωB97M-V": 10.82, "PBE0-D3(BJ)": 10.76, "r²SCAN-D4": 10.88, "B2GP-PLYP-D3(BJ)": 11.0, "CCSD(T)": 11.06}, {"member": "e⁻ + GaMe(SH) → GaMe⁺ + SH + 2 e⁻ (X = SH, sulfanyl)", "ωB97M-V": 9.8, "PBE0-D3(BJ)": 9.86, "r²SCAN-D4": 9.96, "B2GP-PLYP-D3(BJ)": 9.81, "CCSD(T)": 9.87}, {"member": "e⁻ + GaMe(SMe) → GaMe⁺ + SMe + 2 e⁻ (X = SMe, methanethiolato)", "ωB97M-V": 9.55, "PBE0-D3(BJ)": 9.61, "r²SCAN-D4": 9.71, "B2GP-PLYP-D3(BJ)": 9.61, "CCSD(T)": 9.67}, {"member": "e⁻ + GaMe(O2CH) → GaMe⁺ + O2CH + 2 e⁻ (X = O2CH, formato)", "ωB97M-V": 10.96, "PBE0-D3(BJ)": 10.81, "r²SCAN-D4": 10.85, "B2GP-PLYP-D3(BJ)": 11.1, "CCSD(T)": 11.15}, {"member": "e⁻ + GaMe(OAc) → GaMe⁺ + OAc + 2 e⁻ (X = OAc, acetato)", "ωB97M-V": 10.91, "PBE0-D3(BJ)": 10.72, "r²SCAN-D4": 10.74, "B2GP-PLYP-D3(BJ)": 10.88, "CCSD(T)": 11.03}, {"member": "e⁻ + GaMe(hfac) → GaMe⁺ + hfac + 2 e⁻ (X = hfac, hexafluoroacetylacetonato)", "ωB97M-V": 11.06, "PBE0-D3(BJ)": 11.12, "r²SCAN-D4": 11.23, "B2GP-PLYP-D3(BJ)": 11.28}, {"member": "e⁻ + GaMe(Me-amd) → GaMe⁺ + Me-amd + 2 e⁻ (X = Me-amd, N,N'-dimethylacetamidinato)", "ωB97M-V": 10.0, "PBE0-D3(BJ)": 10.0, "r²SCAN-D4": 10.07, "B2GP-PLYP-D3(BJ)": 10.21, "CCSD(T)": 10.21}, {"member": "e⁻ + GaMe(dmae) → GaMe⁺ + dmae + 2 e⁻ (X = dmae, 2-dimethylaminoethoxo)", "ωB97M-V": 10.57, "PBE0-D3(BJ)": 10.42, "r²SCAN-D4": 10.46, "B2GP-PLYP-D3(BJ)": 10.79}], "agreement": {"margin": 0.05, "all methods": {"on_each_member's_sign": {"agree": 42, "disagree": 0}, "on_each_pair's_order": {"agree": 769, "disagree": 23, "too_close_to_tell": 69}}, "PBE0-D3(BJ) against ωB97M-V": {"on_each_member's_sign": {"agree": 42, "disagree": 0}, "on_each_pair's_order": {"agree": 797, "disagree": 3, "too_close_to_tell": 61}, "mean_difference": -0.0221, "mean_absolute_difference_as_percent_of_the_mean_size": 0.6, "mean_absolute_difference_in_changes_between_members_as_percent_of_their_mean_size": 8.2}, "r²SCAN-D4 against ωB97M-V": {"on_each_member's_sign": {"agree": 42, "disagree": 0}, "on_each_pair's_order": {"agree": 790, "disagree": 11, "too_close_to_tell": 60}, "mean_difference": 0.0419, "mean_absolute_difference_as_percent_of_the_mean_size": 0.9, "mean_absolute_difference_in_changes_between_members_as_percent_of_their_mean_size": 12.9}, "B2GP-PLYP-D3(BJ) against ωB97M-V": {"on_each_member's_sign": {"agree": 42, "disagree": 0}, "on_each_pair's_order": {"agree": 793, "disagree": 9, "too_close_to_tell": 59}, "mean_difference": 0.0788, "mean_absolute_difference_as_percent_of_the_mean_size": 0.9, "mean_absolute_difference_in_changes_between_members_as_percent_of_their_mean_size": 10.4}, "CCSD(T) against ωB97M-V": {"on_each_member's_sign": {"agree": 37, "disagree": 0}, "on_each_pair's_order": {"agree": 617, "disagree": 2, "too_close_to_tell": 47}, "mean_difference": 0.143, "mean_absolute_difference_as_percent_of_the_mean_size": 1.5, "mean_absolute_difference_in_changes_between_members_as_percent_of_their_mean_size": 8.1}}}]}